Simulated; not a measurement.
{"formula": "RbAgMgSe2", "space_group": "Cmme", "property": "Bader charges", "method": {"name": "r²SCAN+rVV10, with Bader's analysis of the density", "program": "our DFT code", "known_error": "In our tests on over 100 crystals, our DFT code's and VASP's mean charges of an element differed by 0.01 e in the median, and by about 0.3 e at most, in perchlorates, where our DFT code's match a calculation with all the electrons."}, "notes": ["A Bader charge is not an oxidation state: in a salt it's usually smaller, and in an alloy it also counts how the atoms share the space.", "Our own script averages the atoms' charges, and gives any maximum of the density on a bond between two like atoms of a non-metal or metalloid to those atoms.", "The remaining notes are on the crystal's structure and ground state.", "r²SCAN+rVV10 puts Cu's and Ag's filled d levels too high, so such a compound's gap is typically 0.6 to 1.1 eV too narrow, and can close."], "values": {"mean_charges_e": {"Rb": 0.83, "Ag": 0.14, "Mg": 1.64, "Se": -1.3}, "mean_basin_volumes_Å3": {"Rb": 29.3, "Ag": 24.9, "Mg": 6.4, "Se": 39.5}}, "structure": {"cell": {"a": 6.257, "b": 14.265, "c": 6.259}, "sites": [["Rb", "4g", 0, 0.25, 0.2275], ["Ag", "4c", 0, 0, 0], ["Mg", "4b", 0.25, 0, 0.5], ["Se", "8m", 0, 0.1143, 0.7035]], "relaxed_in": "r²SCAN+rVV10", "starting_structure": "a calculated one from the Alexandria database"}, "ground_state": {"method": "r²SCAN+rVV10", "program": "our DFT code", "energy_above_hull_meV_per_atom": 19, "magnetic_order": "none"}, "run_times": {"this_property": ["Our DFT code, r²SCAN+rVV10 single point with Bader charges (10 atoms, 144 k-points): 52 s on 4 vCPUs (Intel Xeon)."]}}